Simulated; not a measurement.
{"formula": "FeGa2Se4", "space_group": "I-4", "property": "surface energy and band edges", "of": {"face": "(1 1 0)", "terminations": ["GaSe2, with FeGaSe2 at 2.00 Å beneath it as cut", "FeGaSe2, with GaSe2 at 2.00 Å beneath it as cut"]}, "method": {"name": "r²SCAN on a slab", "program": "dft"}, "notes": ["The cut breaks 4.7 Ga–Se (2.42 Å) and 2.3 Fe–Se (2.46 Å) bonds per nm², for the two new faces together.", "The slab's two sides differ, so its energy and stress are their means, and any pair of numbers is in the order of the terminations.", "The slab is bare and stoichiometric. A learned potential (PET-OMat) chose its cut.", "The remaining notes are on the crystal's structure and ground state.", "r²SCAN can choose the wrong magnetic order, or give one to a crystal that really has none."], "caution": "Some of these results are doubtful; see the notes after them.", "values": {"mean_surface_energy_J_per_m2": null, "ionisation_energy_eV": null, "electron_affinity_eV": null}, "structure": {"cell": {"a": 5.649, "c": 10.729}, "sites": [["Fe", "2a", 0, 0, 0], ["Ga", "2b", 0, 0, 0.5], ["Ga", "2c", 0, 0.5, 0.25], ["Se", "8g", 0.2454, 0.2602, 0.8691]], "relaxed_in": "r²SCAN", "starting_structure": "a calculated one from the Alexandria database", "slab": {"atoms": 70, "thickness_A": 20.0, "surface_cell": {"a": 6.69, "b": 13.13, "gamma": 77.4}}}, "ground_state": {"method": "r²SCAN", "program": "dft", "energy_above_hull_meV_per_atom": 11, "magnetic_order": "antiferromagnetic"}, "notes_on_the_results": {"notes": ["As cut, the slab has an electric field inside, from a polar cut or from charge that passes between its sides, and it wasn't relaxed. Another termination of this face needn't have one. Such a field tilts a slab's levels, and makes its energy depend on its thickness. So its figures are unreliable, and none is given as a value.", "The remaining notes are on the crystal's structure and ground state.", "Another structure of this formula, one from the Materials Project in space group P-42m, lies 7 meV per atom below the crystal.", "Without a U, the gap in r²SCAN of a compound with moments on an open d shell can be several times too narrow."], "on_the_method": {"known_error": "None applies, since it gives no value."}}, "run_times": {"this_property": ["The learned potential PET-OMat, first guess at the structure, which DFT may not use (14 atoms): 14 s on 4 vCPUs (AMD EPYC).", "The learned potential PET-OMat, screening and relaxations of candidate slabs, 5 runs (at most 96 atoms): from 46 s (1 face) to 6.9 min (13 faces) on 16 vCPUs, summing to 11 min.", "r²SCAN single point, 34 runs (spin-polarised): from 27 s (14 atoms, 105 k-points) to 69 min (42 atoms, 90 k-points, cell with vacuum) on 16 vCPUs, summing to 5.7 h.", "r²SCAN relaxation in a fixed cell, 8 runs (spin-polarised, cell with vacuum): from 2.2 min (56 atoms, 4 k-points, 5 steps) to 13 min (84 atoms, 4 k-points, 11 steps) on 16 vCPUs (Intel Xeon), summing to 50 min.", "r²SCAN single point with band energies, 3 runs (spin-polarised): from 73 s (14 atoms, 60 k-points, bands at 1 k-point) to 51 min (84 atoms, 9 k-points, bands at 14 k-points, cell with vacuum) on 16 vCPUs (Intel Xeon), summing to 64 min.", "r²SCAN single point with band energies (14 atoms, 24 k-points, bands at 1 k-point, spin-polarised): 56 s on 4 vCPUs (Intel Xeon).", "HSE06 single point with band energies (14 atoms, 24 k-points, bands at 4 k-points, spin-polarised): 2.1 min on 16 vCPUs (Intel Xeon).", "HSE06 single point, 3 runs (spin-polarised, cell with vacuum): from 8.0 min (28 atoms, 8 k-points) to 26 min (56 atoms, 4 k-points) on 16 vCPUs (Intel Xeon), summing to 49 min.", "Together these used 138 vCPU-hours.", "These runs were for 8 cuts of its faces together."]}}